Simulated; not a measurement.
{"formula": "YS2Cl2", "space_group": "P-1", "property": "Bader charges", "method": {"name": "r²SCAN+rVV10, with Bader's analysis of the density", "program": "our DFT code", "known_error": "In our tests on over 100 crystals, our DFT code's and VASP's mean charges of an element differed by 0.01 e in the median, and by about 0.3 e at most, in perchlorates, where our DFT code's match a calculation with all the electrons."}, "notes": ["Sites are numbered by element in the order of the structure's list, and are given only where an element's atoms differ by 0.05 e or more.", "A Bader charge is not an oxidation state: in a salt it's usually smaller, and in an alloy it also counts how the atoms share the space.", "Our own script averages the atoms' charges, and gives any maximum of the density on a bond between two like atoms of a non-metal or metalloid to those atoms.", "The remaining notes are on the crystal's structure and ground state.", "The gap in r²SCAN+rVV10 is typically 20 to 30% too narrow, by our tests."], "structure": {"cell": {"a": 6.908, "b": 7.456, "c": 7.515, "alpha": 121.34, "beta": 88.77, "gamma": 117}, "sites": [["Y", "2i", 0.1687, 0.3357, 0.497], ["S", "2i", 0.0592, 0.1826, 0.7806], ["S", "2i", 0.2201, 0.952, 0.4303], ["Cl", "2i", 0.1417, 0.7228, 0.7702], ["Cl", "2i", 0.41, 0.3772, 0.2303]], "relaxed_in": "r²SCAN+rVV10", "starting_structure": "a calculated one from the Open Quantum Materials Database"}, "values": {"mean_charges_e": {"Y": 2.09, "S": -0.31, "Cl": -0.73}, "charges_of_unlike_sites_e": {"S1": -0.28, "S2": -0.34}, "mean_basin_volumes_Å3": {"Y": 13.8, "S": 27.8, "Cl": 32.5}}, "ground_state": {"method": "r²SCAN+rVV10", "program": "our DFT code", "energy_above_hull_meV_per_atom": 70, "magnetic_order": "none"}, "notes_on_the_results": {"notes": ["The basins leave out 5% of the cell, where the density is under 0.001 electrons per bohr³."]}, "run_times": {"this_property": ["Our DFT code, r²SCAN+rVV10 single point with Bader charges (10 atoms, 150 k-points): 20 s on 16 vCPUs (Intel Xeon)."]}}